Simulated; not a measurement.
{"material": "amorphous Hf₇₉Sr₂₁ oxide", "family": "amorphous high-κ oxides", "design": {"base": "Hf", "second": "Sr", "second_percent": 21, "third": null, "third_percent": 0, "fourth": null, "fourth_percent": 0, "nitrogen": 0}, "nominal_atomic_percent": {"Hf": 28.32, "O": 64.16, "Sr": 7.53}, "method": "The learned potential PET-MAD-S 1.6 cooled 6 melts of about 99 atoms (starting temperature 4400 to 4500 K) at 96 to 99 K/ps, with its pressure corrected to DFT's, to 45% of their starting temperature, and then to 300 K in a few ps. r²SCAN+rVV10 then relaxed each glass's atoms and volume at 0 K. Springs kept the hot anions from pairing. So fast a quench leaves more disorder than a real glass has, and the composition may really crystallise or unmix. VASP then calculated the cells in r²SCAN+rVV10 at one k-point, without spin. A cell counts as relaxed if no force is over 0.15 eV/Å. A learned potential proposes how the ions follow a strain or a field, and directions in which it slides are pinned. That can leave one cell's modulus a fifth too high. The moduli are Voigt's averages, an upper bound. Neighbours are counted within 1.32 times the cation's usual distance to its three nearest anions, and their means are over the cations. The mean bond length averages each kind of bond's median. The formation energy is from the elements' crystals and molecules, whose runs had their own cutoff and k-meshes, with no correction. The electrons' responses are plain r²SCAN's. The spectrum is of independent electrons on a finer mesh, with the empty bands raised by HSE06's shift. Tauc's line is fitted where α is 30,000 to 200,000 per cm, and no gap is given where it ends well below the cells' lowest transitions. The index is at 633 nm, from ε∞ in a finite field, with that spectrum's dispersion.", "check_against_measurements": {"summary": "Against measurements on dense films and bulk glasses of oxides and oxynitrides, this method's mean error, and its root-mean-square error in a change, were: density 1% low and 5% (45 cases); Young's modulus 18% low and 21% (29 cases); index 1% high and 3% (34 cases); dielectric constant κ 3% low and 37% (76 cases); Tauc gap 13% low and 23% (31 cases, and 1 with no value). Over amorphous materials of all sorts, they were 1% high and 2% for 50 bond lengths, and 1% high and 13% for 53 coordination numbers. No formation energy or thermal conductivity was compared.", "properties": {"density": {"bar": "met", "least_change_taken_as_resolved": "12%"}, "Young's modulus": {"bar": "missed, with an error in a change of 21% (23% among films), against a bar of 11% and 64% for predicting no change", "least_change_taken_as_resolved": "26%"}, "refractive index": {"bar": "missed, with an error in a change of 4.1% among films, against a bar of 3.5% and 19% for predicting no change", "least_change_taken_as_resolved": "7%"}, "dielectric constant κ": {"bar": "missed, with an error in a change of 37% (45% among films), against a bar of 15% and 90% for predicting no change", "least_change_taken_as_resolved": "57%"}, "Tauc gap": {"bar": "missed, with an error in a change of 23%, against a bar of 9% and 39% for predicting no change", "least_change_taken_as_resolved": "26%"}, "mean bond length": {"bar": "missed, with an error in a change of 2.7% among films, against a bar of 2% and 22% for predicting no change", "least_change_taken_as_resolved": "4%"}, "mean coordination number": {"bar": "missed, with an error in a change of 13% (15% among films), against a bar of 10% and 69% for predicting no change", "least_change_taken_as_resolved": "17%"}}}, "density_g_per_cm3": {"mean": 8.382, "standard_error": 0.095, "cells": 6}, "youngs_modulus_gpa": {"mean": 117.502, "standard_error": 6.557, "cells": 6}, "refractive_index": {"mean": 2.013, "standard_error": 0.013, "cells": 4}, "static_dielectric_constant": {"mean": 17.841, "standard_error": 0.71, "cells": 4}, "tauc_gap_ev": {"mean": 5.476, "standard_error": 0.065, "cells": 4}, "mean_coordination": {"mean": 6.521, "standard_error": 0.089, "cells": 6}, "mean_bond_length_angstrom": {"mean": 2.219, "standard_error": 0.006, "cells": 6}, "formation_energy_ev_per_atom": {"mean": -3.666, "standard_error": 0.007, "cells": 6}, "reuss_lower_bound_on_youngs_modulus_gpa": 101.569, "neighbours": {"Hf": {"O": {"number": 6.298, "median_distance_angstrom": 2.106}}, "O": {"Hf": {"number": 2.777, "median_distance_angstrom": 2.106}, "Sr": {"number": 0.869, "median_distance_angstrom": 2.581}}, "Sr": {"O": {"number": 7.356, "median_distance_angstrom": 2.581}}}, "spectrum": {"note": "Near and below the gap it includes the defect states that so fast a quench leaves.", "photon_energy_ev": [4.5, 5.0, 5.5, 6.0, 6.5, 7.0, 7.5, 8.0, 8.5], "epsilon_2": [0.0, 0.001, 0.046, 0.384, 1.314, 2.692, 3.875, 4.606, 4.908]}, "notes_on_the_results": {"remarks": ["HSE06's highest filled and lowest empty levels at Γ, which may be a defect's, lie 5.07, 5.41, 5.19, 5.45 eV apart in the cells. It puts the six levels on each side of the gap 1.09 eV further apart, on average, than r²SCAN does.", "Tauc's line is fitted to the cells' mean r²SCAN spectrum of independent electrons, raised by that much, where α is 30,000 to 200,000 cm⁻¹. α first reaches 10,000 cm⁻¹ at 5.65 eV and 100,000 cm⁻¹ at 6.30 eV.", "The cells' own indices are 2.017, 1.976, 2.039, 2.019, and those cells' mean density is 8.377 g/cm³."]}, "run_times": ["melt and quench on the learned potential PET-MAD-S 1.6 (with VASP's single points, to correct its pressure), 6 runs (98 to 100 atoms): 6,552 to 9,594 s each on 4 vCPUs (AMD EPYC, Intel Xeon).", "r²SCAN+rVV10 relaxation in VASP, 6 runs (98 to 100 atoms): 321 to 2,316 s each on 16 vCPUs (AMD EPYC).", "r²SCAN response to a field in VASP, 4 runs (98 to 100 atoms): 1,190 to 5,933 s each on 16 vCPUs (AMD EPYC).", "r²SCAN+rVV10 force constants in VASP, 4 runs (98 to 100 atoms): 609 to 1,777 s each on 16 vCPUs (AMD EPYC).", "r²SCAN+rVV10 elastic constants in VASP, 6 runs (98 to 100 atoms): 743 to 1,917 s each on 16 vCPUs (AMD EPYC).", "HSE06 levels in VASP, 4 runs (98 to 100 atoms): 218 to 458 s each on 16 vCPUs (AMD EPYC).", "r²SCAN optical spectrum in VASP, 4 runs (98 to 100 atoms): 550 to 719 s each on 16 vCPUs (AMD EPYC)."]}